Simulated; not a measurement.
{"formula": "YSc2MgIn4", "space_group": "R-3m", "property": "electric field gradients and quadrupole couplings", "method": {"name": "r²SCAN", "program": "dft", "known_error": "In our tests on 74 crystals, 83 quadrupole couplings of various elements lay typically 10% from the measured ones, and within 25% four times in five, though small ones can be far off."}, "notes": ["The gradients are for atoms at rest. Vzz is the tensor's principal value of largest size. A coupling is the size of eQVzz/h, for the isotope's tabulated quadrupole moment Q (Stone, IAEA, INDC(NDS)-0833, 2021). A site's number counts its element's sites in the structure's order.", "Spin–orbit coupling is left out, which can move the gradients at and beside In. In our tests it moved some heavy elements' by next to nothing, and Bi's in Bi₂Se₃ by over half."], "caution": "Some of these results are doubtful; see the notes after them.", "structure": {"cell": {"a": 5.059, "c": 25.498}, "sites": [["Y", "3a", 0, 0, 0], ["Sc", "6c", 0, 0, 0.2461], ["Mg", "3b", 0, 0, 0.5], ["In", "6c", 0, 0, 0.1265], ["In", "6c", 0, 0, 0.3783]], "relaxed_in": "r²SCAN", "starting_structure": "a calculated one from the Alexandria database"}, "values": {"sites": {"Y": {"Vzz_1e21_V_per_m2": -2.21, "asymmetry": 0.0}, "Sc": {"Vzz_1e21_V_per_m2": 0.15, "asymmetry": 0.0, "isotope": "45Sc", "quadrupole_coupling_size_MHz": 0.794, "highest_NQR_line_MHz": 0.17}, "Mg": {"Vzz_1e21_V_per_m2": 0.26, "asymmetry": 0.0, "isotope": "25Mg", "quadrupole_coupling_size_MHz": 1.23, "highest_NQR_line_MHz": 0.37}, "In1": {"Vzz_1e21_V_per_m2": -5.79, "asymmetry": 0.0, "Vzz_axis": "along c (along its bonds to Sc and Y)", "isotope": "115In", "quadrupole_coupling_size_MHz": 108, "highest_NQR_line_MHz": 18.0}, "In2": {"Vzz_1e21_V_per_m2": 8.32, "asymmetry": 0.0, "Vzz_axis": "along c (along its bonds to Mg and Sc)", "isotope": "115In", "quadrupole_coupling_size_MHz": 155, "highest_NQR_line_MHz": 25.9}}}, "ground_state": {"method": "r²SCAN", "program": "dft", "energy_above_hull_meV_per_atom": 108, "magnetic_order": "none"}, "notes_on_the_results": {"notes": ["By Löwdin's projections, In1's p orbital along the axis of Vzz holds 0.88 electrons, and the two across it 0.86 each on average; In2's p orbital along the axis of Vzz holds 0.79 electrons, and the two across it 0.84 each on average. These counts move charge from anions to cations, so they compare only between sites with like neighbours, and to about 0.03 electron. In our tests an imbalance of under 0.2 electron followed the gradient poorly.", "At Y, Sc and Mg, a coarser mesh of k-points may change the gradient by up to a quarter, or by 0.04 × 10²¹ V/m² where it is small."]}, "run_times": {"this_property": ["r²SCAN single point with electric field gradients, 2 runs (8 atoms): 8 s (1,323 k-points) and 19 s (2,048 k-points) on 16 vCPUs.", "r²SCAN single point (8 atoms, 500 k-points): 22 s on 4 vCPUs (Intel Xeon).", "Together these used 8.7 vCPU-minutes."]}}